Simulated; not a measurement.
{"formula": "Ba3Cu2Al2F16", "space_group": "P2_1", "property": "magnetic ground state among collinear orders", "method": {"name": "r²SCAN+U (U = 3 eV on Cu)", "program": "dft", "known_error": "It can choose the wrong order, or give one to a crystal that really has none, and on three antiferromagnets of divalent Cu in our tests, r²SCAN with a U made the strongest coupling 1.3 to 1.9 times the measured one. Its competing phases and elements may have used one too. Put on one zero, their energies agreed within 0.13 meV per atom in nine of ten, but about one magnetic run in fifty ended in another state."}, "notes": ["The moments are spins alone, and a site's is that within a sphere whose radius is about 0.4 of its atom's shortest bond.", "A label such as Cu1 counts that element's sites, in the structure's order.", "In our tests on five chlorides and bromides, the gap in r²SCAN with a U was up to 1.5 eV too narrow. We have tested no fluoride, whose gap may be several eV too narrow."], "caution": "Some of these results are doubtful; see the notes after them.", "values": {"magnetic_order": "ferrimagnetic", "kind_of_order_is_decided_in_this_method": false, "net_moment_μB_per_formula_unit": 0.0, "site_moments_μB": {"Cu1": 0.8, "Cu2": -0.79, "F1": 0.04, "F2": 0.05, "F11": -0.05, "F16": -0.05}, "list_of_orders": [{"order": "spins opposed in all of the Cu1–Cu2 pairs at 3.00 Å, all at 3.23 Å, none of the Cu2–Cu2 pairs at 6.05 Å, all of the Cu1–Cu2 pairs at 6.28 Å and all of the Cu1–Cu1 pairs at 10.24 Å", "energy_meV_per_magnetic_atom": -0.9}, {"order": "the ground state's order (spins opposed in all of the Cu1–Cu2 pairs at 3.00 Å, all at 3.23 Å, none of the Cu2–Cu2 pairs at 6.05 Å, all of the Cu1–Cu2 pairs at 6.28 Å and none of the Cu1–Cu1 pairs at 10.24 Å)", "energy_meV_per_magnetic_atom": -0.9}, {"order": "spins opposed in all of the Cu1–Cu2 pairs at 3.00 Å, all at 3.23 Å, none of the Cu2–Cu2 pairs at 6.05 Å, none of the Cu1–Cu2 pairs at 6.28 Å and all of the Cu1–Cu1 pairs at 10.24 Å", "energy_meV_per_magnetic_atom": -0.8}, {"order": "parallel spins", "energy_meV_per_magnetic_atom": 0}]}, "structure": {"cell": {"a": 7.326, "b": 5.303, "c": 16.005, "beta": 96.42}, "sites": [["Ba", "2a", 0.1661, 0, 0.1146], ["Ba", "2a", 0.2541, 0.0698, 0.5303], ["Ba", "2a", 0.311, 0.02, 0.8164], ["Cu", "2a", 0.2158, 0.5485, 0.304], ["Cu", "2a", 0.4382, 0.0743, 0.3294], ["Al", "2a", 0.0796, 0.5803, 0.6596], ["Al", "2a", 0.33, 0.5267, 0.9754], ["F", "2a", 0.0323, 0.3857, 0.366], ["F", "2a", 0.0516, 0.6317, 0.2093], ["F", "2a", 0.0572, 0.6322, 0.7677], ["F", "2a", 0.1007, 0.5567, 0.5469], ["F", "2a", 0.1405, 0.9279, 0.3611], ["F", "2a", 0.1426, 0.7358, 0.9472], ["F", "2a", 0.186, 0.2587, 0.9554], ["F", "2a", 0.2073, 0.2973, 0.678], ["F", "2a", 0.2939, 0.7608, 0.6709], ["F", "2a", 0.3012, 0.5348, 0.0838], ["F", "2a", 0.3633, 0.2572, 0.2316], ["F", "2a", 0.3885, 0.3974, 0.3898], ["F", "2a", 0.4014, 0.5184, 0.8727], ["F", "2a", 0.4077, 0.7639, 0.2622], ["F", "2a", 0.4687, 0.8228, 0.9931], ["F", "2a", 0.498, 0.4208, 0.5671]], "relaxed_in": "r²SCAN+U (U = 3 eV on Cu)", "starting_structure": "a measured one from the Crystallography Open Database"}, "ground_state": {"method": "r²SCAN+U", "program": "dft", "energy_above_hull_meV_per_atom": 0}, "notes_on_the_results": {"notes": ["By their coarse meshes of k-points, the list's energies can be several meV off.", "The lowest orders that were compared lie within 1 meV per magnetic atom of each other, so in this method the crystal would order only below about 10 K, if at all, unless other pairs of spins couple more strongly.", "The magnetic order is undecided, since the lowest states are too close to rank with confidence. One of them has a net moment of 1.0 μB per formula unit, and the values are for another. Its opposed Cu moments are equal, as in an antiferromagnet, and it counts as ferrimagnetic only because no symmetry relates their sites. Spins are opposed in all of the Cu1–Cu2 pairs at 3.00 Å and in all at 3.23 Å.", "This is the lowest state found from 21 collinear starts. The list's distances and energies, per Cu, are from rougher runs with fewer k-points, on the structure relaxed from parallel spins. With the full k-points, and relaxed only where that promised a gain, this state lies 0.9 meV per Cu below parallel spins. Relaxing this order promised next to no gain, so its structure is the one to which the parallel start relaxed. In the rougher runs, an opposed order at −0.8 meV per Cu has a gap in r²SCAN+U that is 0.16 eV wider than parallel spins'. The list leaves out further states, from −0.8 up.", "The electrons with a U may settle in several states, and this is the lowest that a search found in this cell."]}}